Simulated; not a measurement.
{"series": "added I (1/8 for each (1×1) cell), on bare B2 (110) faces of the class: metal", "what_changes": "the material, and with it the slab's cell and thickness", "about": "These values are gathered from the members' own records, and the series may have further members that aren't given here. A pair of members is compared in the methods that have both. The methods disagree on it if two put it in opposite orders, each by more than any stated margin, and it's otherwise too close to tell if one is within that margin. Signs are counted likewise. A percentage is null where the mean size is within the margin. Agreement between methods doesn't show that they're right.", "quantities": [{"quantity": "the mean energy of 1/2 I₂(g) → I(surface), in eV", "methods_and_checks": ["r²SCAN+rVV10, on the lowest structures that a search on learned potentials and DFT's relaxations found. A mean or a change counts from the starting surface. RPBE and rev-vdW-DF2 are single points on the r²SCAN+rVV10 structures and lattice, and of those only rev-vdW-DF2 has dispersion. The cell keeps the untreated lattice, so a modified layer can be strained. Energies have no zero-point, thermal or spin–orbit terms, and none is a barrier. Against measurements, r²SCAN+rVV10 overbound atoms on metals by a mean 12% of their bonds (28% for halogens), where RPBE erred by 5%, and its shifts of levels were off by 38%. Both missed our marks."], "members": [{"member": "bare NiAl(110), at 1.1 per nm²", "note": "The added atoms lie on the surface, and break none of its back bonds.", "r²SCAN+rVV10": -1.81, "RPBE": -1.08, "rev-vdW-DF2": -1.57}, {"member": "bare RuAl(110), at 1.0 per nm²", "note": "The added atoms lie on the surface, and break none of its back bonds. Its own record lists a doubt.", "r²SCAN+rVV10": -2.32, "RPBE": -1.65, "rev-vdW-DF2": -2.13}], "agreement": {"margin": 0.03, "all methods": {"on_each_member's_sign": {"agree": 2, "disagree": 0}, "on_each_pair's_order": {"agree": 1, "disagree": 0}}, "RPBE against r²SCAN+rVV10": {"on_each_member's_sign": {"agree": 2, "disagree": 0}, "on_each_pair's_order": {"agree": 1, "disagree": 0}, "mean_difference": 0.7, "mean_absolute_difference_as_percent_of_the_mean_size": 33.9, "mean_absolute_difference_in_changes_between_members_as_percent_of_their_mean_size": 11.8}, "rev-vdW-DF2 against r²SCAN+rVV10": {"on_each_member's_sign": {"agree": 2, "disagree": 0}, "on_each_pair's_order": {"agree": 1, "disagree": 0}, "mean_difference": 0.215, "mean_absolute_difference_as_percent_of_the_mean_size": 10.4, "mean_absolute_difference_in_changes_between_members_as_percent_of_their_mean_size": 9.8}}}, {"quantity": "the change of the work function, in eV", "methods_and_checks": ["r²SCAN+rVV10, on the lowest structures that a search on learned potentials and DFT's relaxations found. A mean or a change counts from the starting surface. RPBE and rev-vdW-DF2 are single points on the r²SCAN+rVV10 structures and lattice, and of those only rev-vdW-DF2 has dispersion. The cell keeps the untreated lattice, so a modified layer can be strained. Energies have no zero-point, thermal or spin–orbit terms, and none is a barrier. Against measurements, r²SCAN+rVV10 overbound atoms on metals by a mean 12% of their bonds (28% for halogens), where RPBE erred by 5%, and its shifts of levels were off by 38%. Both missed our marks."], "members": [{"member": "bare NiAl(110), at 1.1 per nm²", "r²SCAN+rVV10": -0.27, "RPBE": -0.24, "rev-vdW-DF2": -0.23}, {"member": "bare RuAl(110), at 1.0 per nm²", "note": "Its own record lists a doubt.", "r²SCAN+rVV10": -0.05, "RPBE": -0.03, "rev-vdW-DF2": -0.06}], "agreement": {"margin": 0.03, "all methods": {"on_each_member's_sign": {"agree": 1, "disagree": 0, "too_close_to_tell": 1}, "on_each_pair's_order": {"agree": 1, "disagree": 0}}, "RPBE against r²SCAN+rVV10": {"on_each_member's_sign": {"agree": 1, "disagree": 0, "too_close_to_tell": 1}, "on_each_pair's_order": {"agree": 1, "disagree": 0}, "mean_difference": 0.025, "mean_absolute_difference_as_percent_of_the_mean_size": 15.6, "mean_absolute_difference_in_changes_between_members_as_percent_of_their_mean_size": 4.5}, "rev-vdW-DF2 against r²SCAN+rVV10": {"on_each_member's_sign": {"agree": 2, "disagree": 0}, "on_each_pair's_order": {"agree": 1, "disagree": 0}, "mean_difference": 0.015, "mean_absolute_difference_as_percent_of_the_mean_size": 15.6, "mean_absolute_difference_in_changes_between_members_as_percent_of_their_mean_size": 22.7}}}]}